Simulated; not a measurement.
{"formula": "RbBiF6", "space_group": "R-3", "property": "large polarons", "method": {"name": "r²SCAN, by Fröhlich's model and Feynman's solution of it, from the band masses, the Born charges and the vibrations at Γ", "program": "dft", "known_error": "In our tests on six simple semiconductors and halides, the electrons' coupling lay within 20% of the value that follows from measurements in five (listed by Devreese, arXiv:cond-mat/0004497) and was half of it in CuCl (whose measured phonon we took from memory), and holes, edges of d or f bands and compounds of Pb, Bi or Po weren't tested."}, "notes": ["Spin–orbit coupling is left out. Where an edge is made of the levels of Bi, other than s levels, it can change that carrier's mass severalfold, and the other values change with the mass.", "Masses are in electron masses, at the polar phonons' energy from each band edge, and α is the Fröhlich coupling. The model leaves out short-range forces, which can trap a carrier whatever its α.", "Here k is in the reciprocal vectors of the cell that is given.", "The remaining notes are on the crystal's structure and ground state.", "The gap of a halide in r²SCAN is typically 25 to 35% too narrow, by our tests."], "values": {"electron_frohlich_coupling": 6.97, "electron_polaron_binding_meV": null, "electron_polaron_mass_m_e": null, "hole_frohlich_coupling": null, "hole_polaron_binding_meV": null, "hole_polaron_mass_m_e": null, "mean_longitudinal_polar_phonon_meV": 26}, "structure": {"cell": {"a": 7.713, "c": 7.796}, "sites": [["Rb", "3a", 0, 0, 0], ["Bi", "3b", 0, 0, 0.5], ["F", "18f", 0.0551, 0.2301, 0.6543]], "relaxed_in": "r²SCAN", "starting_structure": "a calculated one from the Materials Project"}, "ground_state": {"method": "r²SCAN", "program": "dft", "energy_above_hull_meV_per_atom": 0, "magnetic_order": "none"}, "notes_on_the_results": {"notes": ["ε∞ is 2.22 and ε₀ is 5.41, and 1/ε∞ − 1/ε₀, as a mean over directions, is 0.266. The longitudinal polar modes that screen most lie between 11 and 72 meV. One mean stands for them only roughly.", "Electrons, at Γ: the conductivity mass is 1.2, and α uses ⟨√m⟩² = 1.2. Summed over the polar modes, α is 6.97, and with a mean phonon of 26 meV the length √(ħ/2mω) is 11.1 Å. The polaron is bound by 210 meV, and its mass is 17. The polaron's binding and mass count as no value, since so strongly coupled a carrier may well trap itself and hop, which a large polaron's model doesn't describe.", "Holes, at the zone-boundary point k = (0.5, 0, 0.5): the conductivity mass is 9.6, and α uses ⟨√m⟩² = 12. Summed over the polar modes, α is 22.03, and with a mean phonon of 26 meV the length √(ħ/2mω) is 3.5 Å. The polaron is bound by 1420 meV, and its mass is 54000. By direction and band, the masses run from about 6.4 to 29 or more, so one mass stands for them only roughly. The polaron's binding and mass are unsure, since so strongly coupled a carrier may well trap itself and hop, which a large polaron's model doesn't describe. None of these numbers for the holes counts as a value, since in r²SCAN another valley at a point near k = (0.17, 0.76, 0.06), or a flat stretch of the band, lies within 0.05 eV of their edge, and the model leaves that out."]}, "run_times": {"this_property": ["r²SCAN DFPT Γ-point phonons, permittivity and Born charges with their ground state (8 atoms, 81 k-points, further k-points of its own for the field's response): 15 s on 16 vCPUs (AMD EPYC).", "r²SCAN single point with band energies, 4 runs (8 atoms, 81 k-points): from 8 s (bands at 37 k-points) to 21 s (bands at 189 k-points) on 4 vCPUs (AMD EPYC), summing to 49 s.", "Together these used 7.3 vCPU-minutes."]}}